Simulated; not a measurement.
{"film": "amorphous In–Zn oxide (In:Zn = 5:1)", "defect": "an oxygen vacancy", "method": "Plane-wave PAW DFT in VASP 6.6.1, with the potentials In_d, Ga_d_GW, Zn, O and H, at 450 eV, in a periodic amorphous cell of about 72 metal atoms, made self-consistent at the one k-point (¼, ¼, ¼). Each run begins with a rough one in PBEsol, which in a charged cell gives a BRMIX warning, as it starts from neutral atoms. Every run is a single point at a structure that r²SCAN relaxed in our DFT code, in a cell that a learned potential had quenched. A defect's structure is a minimum from a search about one site. It needn't be the lowest there, nor its charge the stable one. The cell has one defect for about 100 O, and a uniform background cancels any charge. Its O are matched to the perfect film's by the least movement, which also names any vacant site, and a distance from the defect is from the nearest of that site and its H. The O K edge is the absorption of X-rays by one O's 1s electron, in the dipole approximation, as the mean of three polarisations. The cell is made self-consistent, without spin, with a whole 1s electron or half of one taken from that O and from the cell, in the meta-GGA r²SCAN or LAK. With that density held, the empty levels are found at four special k-points. A line's energy is its level, plus the cost in total energy of the whole hole in the same functional, plus one constant for each method, which puts crystalline ZnO's highest peak at 537.6 eV, the median of seven published spectra, which span 1.1 eV. Lines are Gaussians, 1 eV wide at half height, and there are no vibrations or excitations of a second electron. Everything is for 528 to 548 eV. The edge is where the cross-section first reaches 0.25 Mb, the mean energy is weighted by it, and a peak is a maximum that stands out by 3% of the highest. An initial-state shift is the depth of r²SCAN's 1s level with no hole, less the mean in the perfect cell. For that, the levels of the half of the atoms that lie furthest from the defect are aligned with the perfect cell's. The O is the hydroxyl's, or at a vacancy the one within 4 Å whose level the vacancy changes most, up or down. It's compared with the O at the same site of the perfect film. A film's spectrum would be the mean over all its O. The initial-state shifts aren't corrected for the charged defect's periodic images or background. In, Ga and Zn count as bonded to O within 2.65, 2.35 and 2.5 Å, and to H within 2.45, 2.2 and 2.25, and H to O within 1.3.", "film's_making": "The film is modelled by 7 cubic, periodic and stoichiometric cells of 174 atoms, with no surface and no hydrogen of their own. A learned potential cooled each from a melt, at 30 K/ps from 1,900 to 700 K, at no pressure. Most compositions were cooled more slowly, but those like this one then tend to crystallise. 1 more of this film's cells was dropped for beginning to crystallise. r²SCAN relaxed the cells to zero pressure, though a cube keeps a shear stress of about 1 GPa, and aged them: it put a vacancy (neutral, and +2) or a proton at each O, or a hydride beside each metal atom, relaxed, undid that and relaxed again, and kept any form that was over 0.04 eV lower with no O–O or metal–metal bond. A wider search can still find lower ones. A sputtered or ALD film isn't made so, and its structure may differ.", "known_errors": "At three sites in r²SCAN with a whole hole, a 3×3×3 mesh in place of the four k-points changed the cross-section by 1% on average, and moved the edge and peaks by at most 0.1 eV, though a faint peak can come or go. No larger cell was tried, and no second code has repeated a spectrum.", "lab_check": "Six measured peaks of crystalline β-Ga₂O₃, In₂O₃ and Mg(OH)₂ were compared with our nearest ones. On the scale that we had fixed beforehand, from the highest peaks of ZnO and MgO, r²SCAN's with a whole hole were 1.0 eV off on average, or 30% of the peaks' spacing, which misses our bar of 15%. That matched different peaks of MgO, so after seeing the spectra we set the scale here on ZnO alone. On it the miss is 0.5 eV (15%) with a whole hole in either functional, which is no fresh test. Half a hole does as well on the oxides, but gives no separate first peak in the hydroxide. The heights weren't checked, and we found no measured spectrum of a film like these or of a defect.", "series": "O K edges: oxygen vacancies in amorphous In–Zn oxide (In:Zn = 5:1)", "cell": {"name": "cell 1, site 140", "atoms_with_no_defect": "In60 Zn12 O102", "side_Å": 13.3, "film's_density_g/cm³": 6.63}, "charge": "+2", "metals_about_the_vacant_site_in_the_perfect_film": "In3Zn", "atoms_within_4_Å_of_the_defect_or_described_below,_by_their_numbers_in_this_cell,_xyz_in_Å": "the vacant site: 0.00 0.00 0.00; Zn 67: 1.72 0.71 1.73; O 142: 1.59 0.49 -2.00; In 29: 0.68 -1.43 -2.08; In 37: -1.68 -1.99 0.72; O 98: -2.44 1.07 -0.54; In 55: 1.24 2.25 -0.92; O 104: -0.17 1.71 2.13; O 159: 2.51 -0.93 0.78; O 93: -0.07 -2.75 -0.55; In 13: -2.14 1.61 1.39; O 157: 0.06 -2.20 2.11; O 83: -2.27 -0.39 2.08; O 121: 2.75 1.66 0.33; In 0: 1.63 -2.86 0.80; O 134: -0.30 3.45 -0.39; O 127: -0.70 1.72 -3.07; O 152: -2.93 -1.95 -0.88; In 11: 3.50 -0.16 -0.96; In 54: -0.77 -0.14 3.56; O 163: -0.90 -1.58 -3.23; O 136: 2.63 -1.99 -1.78; O 168: 1.43 0.01 3.52; In 43: -2.07 2.88 -1.51", "O": "atom 142", "is": "the most changed O within 4 Å", "neighbours_(and_how_many_O_each_metal_has)": "In at 2.09 Å (4 O), In at 2.13 Å (4 O), In at 2.26 Å (6 O), In at 2.34 Å (6 O)", "from_the_defect_Å": 2.61, "in_the_perfect_film": "In at 2.12 Å (6 O), In at 2.15 Å (5 O), In at 2.16 Å (6 O), In at 2.22 Å (6 O)", "moved_from_there_Å": 0.31, "initial-state_shift_in_r²SCAN_eV": 0.88, "of_which_the_change_from_the_perfect_film_eV": 0.67, "absorption_in_the_perfect_film": {"cross-section_in_Mb_at_every_0.5_eV_from_528_eV": {"r²SCAN, whole hole": "0.00 0.00 0.00 0.00 0.01 0.03 0.07 0.19 0.41 0.74 1.01 1.02 0.78 0.54 0.48 0.50 0.54 0.58 0.67 0.81 0.93 0.96 0.89 0.77 0.66 0.55 0.49 0.47 0.43 0.37 0.32 0.31 0.30 0.29 0.29 0.30 0.29 0.26 0.26 0.31 0.33", "r²SCAN, half a hole": "0.00 0.00 0.00 0.01 0.02 0.06 0.13 0.26 0.46 0.75 1.07 1.08 0.79 0.59 0.54 0.56 0.58 0.63 0.73 0.91 1.10 1.15 1.07 0.96 0.84 0.75 0.69 0.63 0.54 0.46 0.41 0.39 0.37 0.36 0.37 0.35 0.30 0.29 0.33 0.35 0.34", "LAK, whole hole": "0.00 0.00 0.00 0.00 0.01 0.03 0.08 0.20 0.42 0.73 0.97 0.99 0.77 0.54 0.47 0.48 0.53 0.59 0.65 0.77 0.88 0.92 0.86 0.74 0.63 0.52 0.46 0.44 0.42 0.38 0.34 0.31 0.30 0.28 0.28 0.29 0.29 0.26 0.26 0.31 0.33"}, "peaks_in_eV_(and_Mb)": {"r²SCAN, whole hole": "533.2 (1.05), 538.4 (0.96)", "r²SCAN, half a hole": "533.2 (1.13), 538.4 (1.15)", "LAK, whole hole": "533.3 (1.01), 538.4 (0.92)"}, "edge_eV": {"r²SCAN, whole hole": 531.67, "r²SCAN, half a hole": 531.48, "LAK, whole hole": 531.65}, "mean_energy_eV": {"r²SCAN, whole hole": 538.32, "r²SCAN, half a hole": 538.48, "LAK, whole hole": 538.31}}, "absorption_with_the_defect": {"cross-section_in_Mb_at_every_0.5_eV_from_528_eV": {"r²SCAN, whole hole": "0.00 0.00 0.00 0.00 0.01 0.06 0.15 0.36 0.69 0.95 1.07 0.93 0.75 0.63 0.52 0.46 0.50 0.56 0.58 0.59 0.67 0.76 0.78 0.68 0.57 0.49 0.44 0.42 0.42 0.39 0.35 0.34 0.34 0.36 0.35 0.32 0.31 0.31 0.30 0.30 0.36", "r²SCAN, half a hole": "0.00 0.00 0.00 0.01 0.03 0.10 0.23 0.43 0.69 1.00 1.16 1.07 0.90 0.74 0.61 0.58 0.61 0.63 0.66 0.70 0.79 0.90 0.93 0.85 0.73 0.63 0.57 0.54 0.51 0.45 0.42 0.41 0.43 0.42 0.39 0.37 0.36 0.33 0.32 0.37 0.42", "LAK, whole hole": "0.00 0.00 0.00 0.00 0.03 0.10 0.19 0.42 0.73 0.95 1.01 0.85 0.71 0.62 0.51 0.45 0.48 0.54 0.54 0.55 0.65 0.73 0.75 0.67 0.56 0.48 0.42 0.40 0.41 0.39 0.35 0.34 0.34 0.35 0.33 0.31 0.30 0.30 0.29 0.30 0.36"}, "peaks_in_eV_(and_Mb)": {"r²SCAN, whole hole": "532.9 (1.07), 538.8 (0.79)", "r²SCAN, half a hole": "533.0 (1.16), 538.8 (0.93)", "LAK, whole hole": "532.9 (1.02), 538.9 (0.75)"}, "edge_eV": {"r²SCAN, whole hole": 531.28, "r²SCAN, half a hole": 531.07, "LAK, whole hole": 531.18}, "mean_energy_eV": {"r²SCAN, whole hole": 538.15, "r²SCAN, half a hole": 538.22, "LAK, whole hole": 538.1}}, "change_from_the_perfect_film_eV": {"edge": {"r²SCAN, whole hole": -0.39, "r²SCAN, half a hole": -0.41, "LAK, whole hole": -0.47}, "mean energy": {"r²SCAN, whole hole": -0.16, "r²SCAN, half a hole": -0.27, "LAK, whole hole": -0.22}}, "run_times": ["r²SCAN ground state, with core levels and field gradients, in VASP, 2 runs (173 to 174 atoms): 415 to 740 s each on 16 vCPUs (AMD EPYC, Intel Xeon).", "r²SCAN single point with a core hole, and its absorption at that density, in VASP, 2 runs (173 to 174 atoms): 1,905 to 2,349 s each on 16 vCPUs (Intel Xeon).", "r²SCAN single point with half a core hole, and its absorption at that density, in VASP, 2 runs (173 to 174 atoms): 2,796 to 4,314 s each on 16 vCPUs (Intel Xeon).", "LAK single point with a core hole, and its absorption at that density, in VASP, 2 runs (173 to 174 atoms): 2,448 to 2,847 s each on 16 vCPUs (AMD EPYC, Intel Xeon).", "LAK ground state, with core levels and field gradients, in VASP, 2 runs (173 to 174 atoms): 945 to 956 s each on 16 vCPUs (AMD EPYC)."]}